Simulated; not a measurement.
{"formula": "AcNiPuO6", "space_group": "P312", "property": "relaxed structure and formation energy", "method": {"name": "r²SCAN+U (U = 2.4 eV on Ni)", "program": "dft", "known_error": "On oxides and halides with a U in our tests, it missed measured formation enthalpies by 0.03 eV per atom and volumes by 1% on average."}, "notes": ["A learned potential took the relaxation's first steps, and DFT finished it. No distortion of lower symmetry was looked for, except any that an order of spins or orbitals brings, so the crystal may be unstable against one.", "The values with spin–orbit coupling rest on a further run, with no atom moved and the spins started along c. All the others leave it out. With Pa to Cm we haven't tested the coupling's effect on the formation energy against measurement, and it can differ much between functionals and between programs.", "The hull is built from a list of measured and predicted phases of these elements, in the same method. Most of those were relaxed by a learned potential and then loosely by DFT, which in a few left the potential's cell as it was.", "The energies of the metals with a U, and of O₂, F₂ and Cl₂, each have a shift that is fitted to measured formation enthalpies.", "The density takes Pu's mass number as 244.", "Our list of phases has no other structure of this formula, so none was compared.", "A partly filled 5f shell has several states in r²SCAN, and a calculation can end in one that is up to 0.1 eV per atom above the lowest, with another gap and another ranking of the magnetic orders.", "The moments on plutonium are the spins alone, without the orbital moment, which opposes the spin and is usually as large or larger. The real moments on plutonium, and their order, may be quite different, or they may vanish.", "Actinium and plutonium have no stable isotopes, so this crystal is radioactive.", "Its gap is called direct or indirect in the zone of the magnetic cell, which is twice as large as the crystal's primitive cell and folds its bands. r²SCAN puts the filled 5f levels of plutonium too high and the empty ones too low, so the real gap may be much wider than r²SCAN's, as it was by 1.5 to 2 eV in our tests of three dioxides.", "With spin–orbit coupling a gap in r²SCAN+U is usually too narrow, so it needn't be nearer the real one than the gap without.", "r²SCAN+U can choose the wrong magnetic order, or give one to a crystal that really has none."], "caution": "Some of these results are doubtful; see the notes after them.", "structure": {"cell": {"a": 5.3, "c": 5.494}, "sites": [["Ni", "1a", 0, 0, 0], ["Ac", "1d", "1/3", "2/3", 0.5], ["Pu", "1e", "2/3", "1/3", 0], ["O", "6l", 0.3432, 0.0366, 0.2073]], "relaxed_in": "r²SCAN+U (U = 2.4 eV on Ni)", "before_relaxation": {"source": "a calculated one from the Alexandria database", "space_group": "P312", "cell": {"a": 5.361, "c": 5.478}, "sites": [["Ni", "1a", 0, 0, 0], ["Ac", "1d", "1/3", "2/3", 0.5], ["Pu", "1e", "2/3", "1/3", 0], ["O", "6l", 0.3445, 0.0359, 0.2086]]}}, "values": {"formation_energy_eV_per_atom": -2.623, "energy_above_hull_meV_per_atom": 10, "band_gap_eV": 1.59, "gap_is_direct": false, "least_direct_gap_eV": 1.62, "density_g_per_cm3": 7.78, "volume_Å3_per_atom": 14.85, "magnetic_order": "antiferromagnetic", "kind_of_order_is_decided_in_this_method": false, "net_moment_μB_per_formula_unit": 0.0, "formation_energy_with_spin_orbit_eV_per_atom": -2.694, "band_gap_with_spin_orbit_eV": 1.2, "dimensions_of_bonding": 3, "is_polar": false, "nearest_neighbours_Å": {"Pu–O": 2.0, "Ni–O": 2.07, "Ac–O": 2.52}, "neighbours": {"Ni": "6 O at 2.07 Å [NiO₆ octahedron, angles 81 to 94°]", "Ac": "6 O at 2.52 Å [AcO₆ octahedron, angles 84 to 98°]", "Pu": "6 O at 2.00 Å [PuO₆ octahedron, angles 84 to 94°]", "O": "1 Pu at 2.00 Å, 1 Ni at 2.07 Å and 1 Ac at 2.52 Å"}, "shortest_distances_of_other_pairs_Å": {"Ni–Pu": 3.06}, "lowest_mixture_of_other_formulas": [{"formula": "AcPuO5", "space_group": "C2/c", "share_of_atoms": 0.667, "formation_energy_eV_per_atom": -3.03, "structure_is_from": "Alexandria"}, {"formula": "Ni7O8", "space_group": "Fm-3m", "share_of_atoms": 0.238, "formation_energy_eV_per_atom": -1.166, "structure_is_from": "our own calculations"}, {"formula": "AcPuO4", "space_group": "C2/c", "share_of_atoms": 0.095, "formation_energy_eV_per_atom": -3.52, "structure_is_from": "our own calculations"}], "energy_above_that_mixture_meV_per_atom": 10}, "notes_on_the_results": {"notes": ["Through its 6 O, Ni shares edges with 3 Pu, and corners with 6 Ac. Through its 6 O, Ac shares corners with 6 Ni and 6 Pu. Through its 6 O, Pu shares edges with 3 Ni, and corners with 6 Ac.", "The formation energy is relative to Ni's fitted energy, fcc Ac, distorted δ-Pu (not its usual form, antiferromagnetic in r²SCAN, unlike the real metal) and O₂'s fitted energy.", "The magnetic order is undecided, since the lowest states are too close to rank with confidence.", "The gap depends on the order: in r²SCAN+U and on the same k-points, another state, with a net moment of 1.0 μB per formula unit, has a gap that is 0.10 eV narrower.", "Occupations of the d shells' natural orbitals, out of 1 for each spin, with U = 2.4 eV on Ni: Ni, majority 0.99 × 5 and minority 0.99 × 2, 0.98, 0.16 × 2."]}, "run_times": {"relaxation_and_ground_state": ["The learned potential PET-OMat, first guess at the structure, which DFT may not use (9 atoms): 8 s on 4 vCPUs (AMD EPYC).", "r²SCAN+U single point, 14 runs: from 9 s (9 atoms, 81 k-points, light settings) to 85 s (9 atoms, 7×7×7 k-mesh, spin-polarised) on 4 vCPUs, summing to 8.3 min.", "r²SCAN+U single point, 9 runs (spin-polarised): from 10 s (9 atoms, 81 k-points, light settings) to 50 s (18 atoms, 48 k-points, light settings) on 16 vCPUs, summing to 4.4 min.", "r²SCAN+U relaxation (9 atoms, 81 k-points, spin-polarised, 6 steps): 60 s on 4 vCPUs (AMD EPYC).", "r²SCAN+U relaxation, 2 runs (spin-polarised, 4 steps): 1.7 min (9 atoms, 392 k-points) and 2.0 min (18 atoms, 196 k-points) on 16 vCPUs (Intel Xeon).", "r²SCAN+U single point with band energies, 2 runs (18 atoms, 196 k-points, spin-polarised): 21 s (bands at 36 k-points) and 50 s (bands at 9 k-points) on 16 vCPUs.", "r²SCAN+U single point with band energies (18 atoms, 32 k-points, bands at 8 k-points, spin-polarised): 70 s on 4 vCPUs (Intel Xeon).", "r²SCAN+U+SOC single point with band energies, 2 runs (18 atoms, 32 k-points): 43 s (bands at 8 k-points) and 8.4 min (with a search for the band edges over many further k-points) on 16 vCPUs.", "Together these used 5.6 vCPU-hours."]}}